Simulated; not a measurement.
{"formula": "TiSnO4", "space_group": "I-4m2", "property": "dielectric response", "method": {"name": "r²SCAN perturbation theory, at 0 K", "program": "dft", "known_error": "In our tests against measurements, in r²SCAN, electronic permittivities under 5, in transition metals' compounds, were typically 10% off (4 crystals), and static ones over 40 were from 6 to 130% too high, the largest worst (8, mostly measured at room temperature)."}, "notes": ["The indices and the reflectance, at normal incidence, hold well below the gap and above the vibrations, and the polarisability is by Clausius and Mossotti's relation. A single permittivity is a mean over directions, and the single index and the reflectance follow from the mean electronic permittivity. The principal indices are listed lowest first, and the birefringence is their spread.", "Tensors have x along a and y in the plane of a and b, and a Born tensor is that of the atom at its site's listed position, with a row for each direction of the field. An element's sites are numbered in the structure's order.", "The listed frequencies are harmonic, at Γ and transverse, with each degenerate set given once. Stability away from Γ wasn't calculated.", "The static permittivity is for a cell that keeps its shape, so it leaves out any part from a piezoelectric strain.", "The values leave out spin–orbit coupling.", "The remaining notes are on the crystal's structure and ground state.", "The gap in r²SCAN is typically 20 to 30% too narrow, by our tests."], "caution": "Some of these results are doubtful; see the notes after them.", "structure": {"cell": {"a": 3.853, "c": 10.197}, "sites": [["Ti", "2a", 0, 0, 0], ["Sn", "2c", 0, 0.5, 0.25], ["O", "4e", 0, 0, 0.1954], ["O", "4f", 0, 0.5, 0.0424]], "relaxed_in": "r²SCAN", "starting_structure": "a calculated one from the Alexandria database"}, "values": {"static_permittivity": 52.9, "electronic_permittivity": 4.83, "ionic_permittivity": 48.1, "refractive_index": 2.2, "principal_refractive_indices": [2.158, 2.218, 2.218], "birefringence": 0.06, "reflectance_below_the_gap": 0.14, "electronic_polarisability_Å3_per_formula_unit": 10.1, "static_permittivity_tensor": [[72.7, 0, 0], [0, 72.7, 0], [0, 0, 13.2]], "electronic_permittivity_tensor": [[4.92, 0, 0], [0, 4.92, 0], [0, 0, 4.66]], "born_charges_e": [{"site": "Ti", "mean": 5.96, "tensor": [[6.37, 0, 0], [0, 6.37, 0], [0, 0, 5.13]]}, {"site": "Sn", "mean": 4.21, "tensor": [[4.02, 0, 0], [0, 4.02, 0], [0, 0, 4.59]]}, {"site": "O1", "mean": -2.31, "tensor": [[-1.19, 0, 0], [0, -2.77, 0], [0, 0, -2.96]]}, {"site": "O2", "mean": -2.77, "tensor": [[-1.16, 0, 0], [0, -5.26, 0], [0, 0, -1.9]]}], "infrared_active_frequencies_cm-1": [100, 194, 262, 332, 438, 439, 528, 780], "permittivity_that_each_adds": [34.2, 0.53, 7.69, 0.66, 2.18, 2.65, 0.01, 0.09], "other_optical_frequencies_cm-1": [479, 557], "highest_polar_longitudinal_frequency_cm-1": 824}, "ground_state": {"method": "r²SCAN", "program": "dft", "energy_above_hull_meV_per_atom": 82, "magnetic_order": "none"}, "notes_on_the_results": {"notes": ["The k-mesh may be coarse for the vibrations. It wasn't refined further, since a small error in their forces would change the static permittivity by under 4%.", "Of the 48.1 that the ions add to the mean permittivity, 34.2 comes from the vibration at 100 cm⁻¹ (kinetic energy 75% Ti and 20% Sn) and 7.69 from that at 262 cm⁻¹ (78% O and 19% Sn). The polar vibrations' mean frequency, weighted by what each adds and taken over inverse squares, is 116 cm⁻¹.", "The lowest optical vibration's kinetic energy is 75% Ti and 20% Sn, and the highest one's 95% O.", "The remaining notes are on the crystal's structure and ground state.", "Another structure of this formula, one from the Materials Project in space group Cmmm, lies 56 meV per atom below the crystal."]}, "run_times": {"this_property": ["r²SCAN DFPT Γ-point phonons, permittivity and Born charges with their ground state (6 atoms, 147 k-points, further k-points of its own for the field's response): 30 s on 4 vCPUs (AMD EPYC)."]}}